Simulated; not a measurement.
{"formula": "K2AuI", "space_group": "P2_1/m", "property": "orbital make-up of the electronic states", "method": {"name": "r²SCAN+rVV10, with Löwdin's projections of the states", "program": "our DFT code", "known_error": "In our tests on 61 crystals, our DFT code and VASP agreed within 0.05 eV on a centre and 1 point on a share nine times in ten, but another choice of orbitals often changes a share by 10 to 60% of itself, and typically moves a centre by 0.1 eV, or by 0.3 for an early metal's d and 0.7 for a metal's p."}, "notes": ["Our DFT code projects the states on free atoms' orbitals, made orthogonal by Löwdin's method, and our own script averages over energy, so counts and shares are approximate.", "A shell's centre is the mean energy of the middle 80% of its filled states, over all its element's atoms, and its marks are the means around their 10% and 90% points. Its count includes its share of the bonds, so a formally empty shell has one too.", "Energies are from the valence-band top, and states are counted down to −12 eV, or −17 for K 3p and I 5p. A shell may have gaps between its marks, so its centre is a mean and needn't be a level. Weight in a distant band can pull a mark far out, and the centre too.", "The shares of the highest filled and the lowest empty state are means over any states that are degenerate with them. Those within 0.3 eV can differ, since a flatter band nearby can outweigh that state.", "These states are calculated without spin–orbit coupling, which would split Au 5d and I 5p.", "The remaining notes are on the crystal's structure and ground state.", "In our tests on compounds of Rh, Ir, Pd, Pt or Au with oxygen or a halogen, the gap in r²SCAN+rVV10 was typically 30 to 50% narrower than HSE06's, which may itself be too wide."], "caution": "Some of these results are doubtful; see the notes after them.", "structure": {"cell": {"a": 6.698, "b": 4.884, "c": 9.128, "beta": 102.71}, "sites": [["K", "2e", 0.1708, 0.25, 0.1414], ["K", "2e", 0.3019, 0.25, 0.6885], ["Au", "2e", 0.6206, 0.25, 0.0355], ["I", "2e", 0.7761, 0.25, 0.5946]], "relaxed_in": "r²SCAN+rVV10", "starting_structure": "a calculated one from the Alexandria database"}, "values": {"filled_shells": {"K 3p": {"electrons_per_atom": 6.0, "centre_eV": -14.19, "lower_mark_eV": -14.4, "upper_mark_eV": -14.1}, "Au 5d": {"electrons_per_atom": 9.9, "centre_eV": -2.72, "lower_mark_eV": -3.5, "upper_mark_eV": -2.0}, "I 5p": {"electrons_per_atom": 5.7, "centre_eV": -2.56, "lower_mark_eV": -3.2, "upper_mark_eV": -2.0}}, "shares_within_0.3_eV_of_the_valence_band_top_percent": {"Au 5d": 8, "I 5p": 4, "the rest": 88}, "shares_within_0.3_eV_of_the_conduction_band_bottom_percent": {"I 5p": 4, "Au 5d": 1, "the rest": 95}, "shares_of_the_highest_filled_state_percent": {"I 5p": 5, "Au 5d": 4, "the rest": 91}, "shares_of_the_lowest_empty_state_percent": {"I 5p": 5, "the rest": 95}}, "ground_state": {"method": "r²SCAN+rVV10", "program": "our DFT code", "energy_above_hull_meV_per_atom": 40, "magnetic_order": "none"}, "notes_on_the_results": {"notes": ["The highest energy at which K 3p holds most of the states is −13.99 eV, and the next band begins 1.25 eV above that.", "The rest of the states lies in shells that aren't named, such as most elements' outer s, or in no orbital, as between the atoms. At the valence-band top and conduction-band bottom it is so large that the named shells are a poor description. Most metals' empty p shells aren't projected on, so their neighbours' counts and shares take in part of that weight."]}, "run_times": {"this_property": ["Our DFT code, r²SCAN+rVV10 single point with density of states (8 atoms, 60 k-points, 756-point k-mesh for the density of states): 36 s on 16 vCPUs (Intel Xeon)."]}}